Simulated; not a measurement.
{"formula": "Cs2Ga2TeS3", "space_group": "Cm", "property": "orbital make-up of the electronic states", "method": {"name": "r²SCAN+rVV10, with Löwdin's projections of the states", "program": "our DFT code", "known_error": "In our tests on 61 crystals, our DFT code and VASP agreed within 0.05 eV on a centre and 1 point on a share nine times in ten, but another choice of orbitals often changes a share by 10 to 60% of itself, and typically moves a centre by 0.1 eV, or by 0.3 for an early metal's d and 0.7 for a metal's p."}, "notes": ["Our DFT code projects the states on free atoms' orbitals, made orthogonal by Löwdin's method, and our own script averages over energy, so counts and shares are approximate.", "A shell's centre is the mean energy of the middle 80% of its filled states, over all its element's atoms, and its marks are the means around their 10% and 90% points. Its count includes its share of the bonds, so a formally empty shell has one too.", "Energies are from the valence-band top, and states are counted down to −17 eV. A shell may have gaps between its marks, so its centre is a mean and needn't be a level. Weight in a distant band can pull a mark far out, and the centre too.", "The shares of the highest filled and the lowest empty state are means over any states that are degenerate with them. Those within 0.3 eV can differ, since a flatter band nearby can outweigh that state.", "The rest of the states lies in shells that aren't named, such as most elements' outer s, or in no orbital, as between the atoms. Most metals' empty p shells aren't projected on, so their neighbours' counts and shares take in part of that weight.", "The empty d shell of Cs isn't projected on, so the other atoms' shares take in part of that weight.", "These states are calculated without spin–orbit coupling, which would split Cs 5p and Te 5p.", "The remaining notes are on the crystal's structure and ground state.", "The gap in r²SCAN+rVV10 is typically 20 to 30% too narrow, by our tests.", "With spin–orbit coupling a gap in r²SCAN+rVV10 is usually too narrow, so it needn't be nearer the real one than the gap without."], "values": {"filled_shells": {"Cs 5p": {"electrons_per_atom": 6.0, "centre_eV": -8.0, "lower_mark_eV": -8.2, "upper_mark_eV": -7.8}, "Ga 4s": {"electrons_per_atom": 1.0, "centre_eV": -6.95, "lower_mark_eV": -13.0, "upper_mark_eV": -4.4}, "Ga 4p": {"electrons_per_atom": 1.8, "centre_eV": null, "lower_mark_eV": null, "upper_mark_eV": -1.6}, "Te 5s": {"electrons_per_atom": 1.7, "centre_eV": -9.75, "lower_mark_eV": -10.5, "upper_mark_eV": -5.3}, "Te 5p": {"electrons_per_atom": 4.6, "centre_eV": -1.12, "lower_mark_eV": -3.9, "upper_mark_eV": -0.3}, "S 3p": {"electrons_per_atom": 4.8, "centre_eV": -1.99, "lower_mark_eV": -4.8, "upper_mark_eV": -0.6}}, "shares_within_0.3_eV_of_the_valence_band_top_percent": {"Te 5p": 56, "S 3p": 38, "Ga 4p": 2, "the rest": 3}, "shares_within_0.3_eV_of_the_conduction_band_bottom_percent": {"Ga 4s": 38, "S 3p": 18, "Te 5p": 13, "Ga 4p": 9, "the rest": 23}, "shares_of_the_highest_filled_state_percent": {"Te 5p": 66, "S 3p": 31, "the rest": 2}, "shares_of_the_lowest_empty_state_percent": {"Ga 4s": 36, "S 3p": 14, "Ga 4p": 12, "Te 5p": 11, "the rest": 26}}, "structure": {"cell": {"a": 8.707, "b": 11.965, "c": 6.106, "beta": 124.24}, "sites": [["Cs", "4b", 0, 0.1956, 0], ["Ga", "2a", 0.4966, 0, 0.7075], ["Ga", "2a", 0.5035, 0, 0.2259], ["Te", "2a", 0.208, 0, 0.7352], ["S", "2a", 0.7298, 0, 0.1444], ["S", "4b", 0.0115, 0.3543, 0.4779]], "relaxed_in": "r²SCAN+rVV10", "starting_structure": "a calculated one from the Open Quantum Materials Database"}, "ground_state": {"method": "r²SCAN+rVV10", "program": "our DFT code", "energy_above_hull_meV_per_atom": 37, "magnetic_order": "none"}, "notes_on_the_results": {"notes": ["Part of Ga 4p lies far down, among the s bands, which pull its lower mark down to −12.2 eV, and can pull its centre too, which comes out at −5.61 eV, so neither is given as a value.", "The highest energy at which Cs 5p holds most of the states is −7.78 eV, and the next band begins 1.90 eV above that.", "The remaining notes are on the crystal's structure and ground state.", "The crystal's relaxation began in space group P1 with 8 atoms in the primitive cell, and ended within 0.03 Å of the higher symmetry of space group Cm."]}, "run_times": {"this_property": ["Our DFT code, r²SCAN+rVV10 single point with density of states (8 atoms, 100 k-points, 990-point k-mesh for the density of states): 2.4 min on 16 vCPUs (Intel Xeon)."]}}